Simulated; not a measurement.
{"formula": "PbAtBr2", "space_group": "C2/m", "property": "band gap", "method": {"name": "HSE06, without phonons or spin–orbit coupling, but for the values that name the coupling", "program": "dft", "known_error": "In our tests on 56 compounds of Tl, Pb or Bi, HSE06 without spin–orbit coupling missed the measured gap by 0.5 eV on average, and was usually too wide."}, "notes": ["HSE06's band edges were sought on its k-mesh, at points where the ground state's bands lie at or near their edges, and where its own levels pointed to a narrower gap. So a place that symmetry doesn't fix is usually taken from those bands, and is only rough.", "The change that spin–orbit coupling makes to the gap is from HSE06 made self-consistent with it.", "If this is a halide perovskite, its gap with the coupling is far too narrow: in our tests by 0.5 eV with germanium, and in static cubic cells by 1.1 to 2.1 with tin and 1.5 with lead.", "Coordinates of k are in the reciprocal axes of the conventional cell.", "The remaining notes are on the crystal's structure and ground state.", "Nearly all the compounds of At from which the hull is built are copies of like elements' compounds, so a missing competing phase is likelier than usual.", "Spin–orbit coupling, left out unless a result names it, is strong in At. In our r²SCAN tests it raised four astatides' formation energies by 0.2 eV per At atom, lowered KAtF₄'s by as much, and narrowed the astatides' gaps by up to 0.9 eV.", "The ground state's two gaps alone don't show whether spin–orbit coupling has inverted the bands."], "values": {"band_gap_eV": 2.1, "gap_type": "indirect", "valence_top_at": "zone-boundary point k = (1, 0, −0.5)", "conduction_bottom_at": "near k = (0.92, 0.31, −0.48)", "least_direct_gap_eV": 2.17, "least_direct_gap_at": "near k = (0.89, 0, −0.31)", "band_gap_with_spin_orbit_eV": 1.55, "least_direct_gap_with_spin_orbit_eV": 1.59}, "structure": {"cell": {"a": 19.15, "b": 4.477, "c": 8.126, "beta": 110.24}, "sites": [["Pb", "4i", 0.2253, 0, 0.2183], ["At", "4i", 0.0414, 0, 0.1875], ["Br", "4i", 0.1757, 0, 0.5689], ["Br", "4i", 0.3399, 0, 0.0471]], "relaxed_in": "r²SCAN+rVV10", "starting_structure": "a guess, made by putting other elements into another crystal's structure, with its cell estimated from like compounds, by learned potentials and a fit to DFT's volumes"}, "ground_state": {"method": "r²SCAN+rVV10", "program": "dft", "energy_above_hull_meV_per_atom": 62, "band_gap_eV": 1.5, "band_gap_with_spin_orbit_eV": 1.06, "magnetic_order": "none"}, "run_times": {"this_property": ["HSE06 single point with band energies, 3 runs (8 atoms): from 20 s (15 k-points, bands at 8 k-points) to 55 s (30 k-points, bands at 7 k-points) on 16 vCPUs (Intel Xeon), summing to 1.8 min.", "HSE06+SOC single point with band energies (8 atoms, 30 k-points, bands at 4 k-points): 5.1 min on 32 vCPUs (Intel Xeon).", "Together these used 3.2 vCPU-hours."]}}